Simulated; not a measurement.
{"material": "amorphous Mg₅₃Si₄₇ oxide", "family": "silicate, aluminate and oxynitride glasses", "design": {"Al": 0, "Mg": 53, "Sr": 0, "La": 0, "Y": 0, "Sc": 0, "Ta": 0, "Ti": 0, "nitrogen": 0}, "nominal_atomic_percent": {"Mg": 21.46, "Si": 19.03, "O": 59.51}, "method": "A learned potential (a NEP fitted to r²SCAN) cooled 16 melts of about 400 atoms from 3882 K at 7 K/ps in LAMMPS. Anions were kept from pairing in the melts, and any percentage of N in the name is of the anions. The densities and neighbours are the potential's, at 300 K, over the 16 that stayed amorphous. The mean coordination counts the anions around a cation, which lie within 2.7 Å of Mg and 2.1 Å of Si. The neighbours are counted in the same way. The rest are means over small cells, which the potential quenched faster. r²SCAN in the DFT code relaxed the atoms without spin, in a cell whose volume the potential had set, and HSE06 was run on the result. A gap lies between a cell's highest filled and lowest empty levels at Γ, so tail and defect states count. The formation energy is from the elements' crystals and O₂ and N₂ molecules, with no correction. The quench is many orders of magnitude faster than any real melt's, and the glass has no hydrogen or pores, so a deposited film may be denser or lighter. This composition may crystallise or unmix when it is really melted.", "check_against_measurements": {"summary": "This method's density was compared with 56 measurements on bulk silicate, aluminate and oxynitride glasses, of which 23 were new after the potential's last refit. It was 4% low on average and 11% low at worst, in the only glass with Ta, and a change between two glasses was off by 3.7% (root mean square). Only one glass had Ti, and every one with nitrogen also had Mg, Sr, Sc, Y or La. The number density is the same quantity over the known mean mass, so it has the same errors. No deposited film was compared, and nor was any gap, formation energy or coordination number.", "properties": {"density": {"bar": "met", "least_change_taken_as_resolved": "8%"}, "number density": {"bar": "met", "least_change_taken_as_resolved": "8%"}}}, "density_g_per_cm3": {"mean": 2.655, "standard_error": 0.007}, "atoms_per_nm3": {"mean": 79.623, "standard_error": 0.215}, "mean_coordination": {"mean": 4.427, "standard_error": 0.01}, "formation_energy_ev_per_atom": {"mean": -2.93, "standard_error": 0.005}, "r2scan_gap_ev": {"mean": 4.436, "standard_error": 0.087}, "hse06_gap_ev": {"mean": 5.537, "standard_error": 0.086}, "each_glass_density_g_per_cm3": [2.682, 2.622, 2.671, 2.65, 2.644, 2.629, 2.683, 2.65, 2.641, 2.676, 2.591, 2.654, 2.688, 2.639, 2.705, 2.658], "neighbours": {"Mg": {"O": {"number": 4.804, "distance_angstrom": 2.084}}, "Si": {"O": {"number": 4.001, "distance_angstrom": 1.635}}}, "small_cells": {"asked": 6, "relaxed": 6, "with_hse06": 6, "whose_relaxation_ended_early": 0, "with_crystalline_order": 0}, "run_times": ["a learned potential's quench at 7 K/ps in LAMMPS, 4 melts to a run, 4 runs (398 to 400 atoms): 3,096 to 3,736 s each on 4 vCPUs (AMD EPYC).", "a learned potential's quench of 6 small cells in LAMMPS (79 atoms): 187 s on 4 vCPUs (AMD EPYC).", "r²SCAN relaxation, 6 runs (79 atoms): 17 to 35 s each on 16 vCPUs (Intel Xeon).", "r²SCAN single point, 6 runs (79 atoms): 7 to 10 s each on 16 vCPUs (Intel Xeon).", "HSE06 single point, 6 runs (79 atoms): 15 to 33 s each on 16 vCPUs (Intel Xeon)."]}